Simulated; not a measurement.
{"material": "amorphous SiO₂/largely crystalline HfO₂ with an oxide layer of 50% Na and 50% Nb", "family": "dipole layers between amorphous silica and largely crystalline hafnia", "design": {"dopant": "Na", "codopant": "Nb", "share": 50}, "added_cations_1e14_per_cm2": {"Na": 3.63, "Nb": 3.63}, "method": "Learned potentials made this structure. NEP89 quenched the two films, and PET-MAD relaxed them, and then, with every mass set to 25 u, melted the middle of the stack at 5000 K, held it at 3200 K for 4.5 ps, cooled it to 1400 K in 9 ps and then to 100 K, and relaxed it. r²SCAN at 500 eV (PAW, Γ point, dipole correction) then relaxed it for up to 12 steps, towards 0.12 eV/Å. Atoms tagged 0 stayed where the potentials put them, and those tagged 2 moved as one body. The undoped stacks' and crystalline oxides' values were calculated beforehand in the DFT code, with the same PAW files. A threshold shift is the vacuum step of a blank, which is the same stack with a layer of HfO₂, less this stack's.", "check_against_measurements": "This method missed its check: for six elements, differences between mean shifts were 0.32 V off, where 0.25 was allowed and predicting no change gives 0.44. That supports a large change's direction, and not its size. The other quantities are unchecked. No measured shift was compared for Na. No measured shift was compared for Nb.", "limits": "There is no silicon channel, gate metal or fixed charge, and the layer was put at the interface by hand. The potentials have no explicit long-range electrostatics. PET-MAD's energies favour large dipoles more than r²SCAN's do, so it probably exaggerates differences between layers. The slab's free faces can set its gap. The melt's height is fixed by an assumed volume for each oxide, which the added thickness mostly repeats.", "note": "This is one small glass. Its step scatters from glass to glass by 0.6 to 1.2 V, depending on the layer, so only the mean of many is a prediction. A state's shares are as the DFT code divides it among the atoms, and another division would give other shares.", "zero_of_the_shifts": "The blank only adds HfO₂ to HfO₂, which should shift nothing, yet its vacuum step lies 0.26 ± 0.05 V from that of the stack with no layer, for an unknown cause. So the zero of these shifts is unsure by about that much, and those from the blank were mostly more negative than the measured ones.", "threshold_shift_of_all_cells_V": {"mean": -1.181, "standard_error": 0.086, "cells": 126, "mean_from_the_stack_with_no_layer": -0.92}, "r2SCAN": {"vacuum_step_hafnia_less_silica_eV": -0.609, "slab_gap_eV": 3.741, "highest_filled_state_shares": {"O": 0.95, "Si": 0.0, "Hf": 0.05, "Nb": 0.0, "Na": 0.0}, "lowest_empty_state_shares": {"O": 0.32, "Si": 0.02, "Hf": 0.04, "Nb": 0.62, "Na": 0.0}, "threshold_shift_V": -0.853, "largest_force_left_eV_per_angstrom": 0.098, "dopants": {"Na": {"effective_coordination_number": 4.0, "oxygen_bond_angstrom": 2.375, "share_of_its_oxygens_on_Si": 0.47, "share_of_its_oxygens_on_Hf": 0.53}, "Nb": {"effective_coordination_number": 4.34, "oxygen_bond_angstrom": 1.89, "share_of_its_oxygens_on_Si": 0.26, "share_of_its_oxygens_on_Hf": 0.63}}, "Si_O_Si_bridges": 43, "oxygens_on_one_Si": 10, "O_O_bonds": 0}, "structure_from_the_learned_potentials": {"cell_angstrom": [10.5, 10.5, 29.0], "elements": "O Si O O O O O O O O O O O Si Si Si O O Si Si O O O O Si Si O Si Si O Si O Si O O O O Si O Si Si O O O Si O O O O O Si O O O O O O O Si O Si O Si O O Si Si Si Si O O O Hf O O Hf Hf O O O O O O O O O O O O Hf O O O Hf O Hf O O O O O O Hf O Hf O O Hf Hf Hf O O Hf O O O Hf Hf O O O O Hf O Hf Hf O Hf O Hf O Hf O O Hf Hf O O O Hf O O O Hf O Nb O O Na O O O O Nb O Na O O O Nb O Nb Na Na", "tags": "01100111000100001100110111110001100100111000001010010110000111100011001111121122222111212221111211212221112211212222112211212122112221122211121211111111111111111111", "positions_angstrom": [[9.02, 7.674, 6.188], [10.055, 7.522, 11.391], [3.359, 7.904, 10.807], [6.569, 7.898, 8.798], [5.704, 0.952, 7.84], [5.019, 8.816, 12.675], [4.475, 6.244, 12.878], [2.189, 1.588, 10.159], [7.184, 9.766, 6.25], [5.627, 4.313, 5.622], [6.888, 3.154, 7.506], [0.865, 3.333, 11.81], [9.786, 10.264, 6.148], [10.114, 6.482, 6.526], [3.222, 9.884, 6.468], [6.782, 3.162, 5.878], [0.497, 9.918, 14.656], [9.518, 4.31, 14.523], [4.653, 4.762, 6.888], [9.652, 3.538, 6.162], [5.341, 5.91, 10.365], [10.396, 8.692, 12.441], [3.261, 10.345, 8.02], [5.697, 2.165, 9.88], [4.23, 5.368, 11.515], [2.078, 7.934, 9.797], [1.774, 9.524, 9.858], [0.868, 9.845, 13.074], [9.175, 4.836, 8.784], [6.327, 1.685, 5.388], [5.993, 0.391, 6.316], [6.988, 10.153, 10.217], [3.766, 9.2, 11.746], [0.166, 2.249, 6.021], [3.303, 5.57, 6.463], [2.489, 5.261, 11.145], [5.41, 5.811, 7.853], [2.508, 6.942, 6.88], [4.374, 10.394, 10.781], [5.939, 2.982, 12.641], [7.742, 8.851, 9.536], [2.224, 7.022, 8.473], [3.272, 8.268, 6.388], [9.987, 6.098, 8.118], [8.67, 9.215, 6.678], [1.891, 0.118, 5.847], [8.613, 7.95, 10.664], [4.352, 3.371, 7.724], [6.076, 1.388, 12.159], [10.084, 5.055, 5.716], [0.534, 0.724, 6.55], [10.202, 4.55, 10.027], [1.067, 7.062, 6.169], [2.465, 9.506, 12.739], [7.323, 3.696, 12.553], [8.748, 9.251, 8.3], [8.274, 3.358, 5.307], [9.363, 3.619, 7.746], [5.638, 2.512, 8.313], [2.919, 1.835, 12.672], [5.807, 0.719, 10.721], [7.871, 9.807, 16.304], [0.817, 4.882, 11.213], [4.597, 10.316, 5.748], [0.81, 0.624, 8.18], [6.348, 6.304, 9.053], [1.654, 1.9, 11.682], [6.323, 9.356, 16.57], [2.168, 0.381, 9.07], [7.698, 5.417, 9.048], [10.319, 6.001, 12.073], [0.683, 7.336, 10.283], [0.42, 6.861, 17.648], [7.464, 5.677, 18.658], [3.882, 7.228, 15.482], [2.031, 0.763, 23.261], [1.935, 9.547, 19.236], [1.776, 3.788, 17.814], [3.78, 7.162, 23.692], [3.78, 9.969, 23.633], [7.279, 9.971, 23.641], [7.282, 1.912, 23.691], [3.781, 4.72, 23.638], [7.294, 8.522, 20.062], [3.893, 4.214, 15.418], [0.176, 5.974, 19.517], [9.021, 4.766, 21.685], [3.198, 1.384, 15.615], [9.03, 7.488, 21.877], [9.03, 0.766, 23.263], [5.529, 10.014, 21.68], [6.43, 7.811, 17.268], [1.623, 3.553, 14.471], [5.544, 8.314, 19.168], [0.292, 8.869, 20.096], [2.031, 6.014, 23.265], [9.123, 2.92, 18.454], [2.389, 6.402, 18.341], [9.02, 10.015, 21.679], [7.286, 3.535, 20.045], [7.279, 4.722, 23.646], [5.53, 4.766, 21.684], [5.532, 0.765, 23.265], [9.572, 7.496, 15.861], [5.566, 4.704, 19.435], [3.731, 8.978, 19.883], [3.781, 1.91, 23.691], [0.282, 3.351, 22.165], [0.603, 2.132, 18.266], [1.995, 4.787, 19.565], [2.029, 4.762, 21.683], [9.223, 8.113, 18.122], [3.783, 8.6, 22.162], [2.032, 2.236, 21.873], [5.531, 7.487, 21.88], [2.028, 10.011, 21.678], [5.755, 3.534, 16.199], [9.053, 4.724, 19.433], [0.279, 9.97, 23.631], [0.282, 7.162, 23.691], [10.021, 0.221, 18.114], [7.536, 0.548, 19.312], [0.282, 8.599, 22.161], [5.361, 2.728, 14.202], [7.281, 3.356, 22.168], [8.964, 9.569, 19.501], [7.282, 7.164, 23.693], [3.782, 3.351, 22.165], [0.441, 3.411, 20.012], [9.843, 9.425, 16.346], [0.283, 1.911, 23.69], [9.03, 6.016, 23.268], [5.533, 2.238, 21.879], [9.598, 5.245, 17.287], [7.905, 6.455, 16.695], [5.532, 6.015, 23.269], [9.031, 2.239, 21.877], [0.28, 4.72, 23.636], [1.298, 5.847, 16.019], [3.266, 5.729, 16.585], [3.758, 3.805, 20.024], [2.031, 7.485, 21.875], [2.124, 0.929, 18.862], [7.28, 8.605, 22.165], [7.208, 2.042, 16.532], [3.27, 2.63, 14.391], [0.584, 0.782, 12.281], [5.635, 2.826, 18.27], [8.122, 5.546, 13.346], [0.092, 2.342, 16.357], [5.441, 9.968, 17.806], [4.904, 6.543, 19.512], [6.878, 7.052, 14.595], [5.209, 7.587, 14.148], [4.904, 4.994, 17.495], [9.211, 2.611, 12.945], [5.444, 9.292, 15.221], [1.297, 8.784, 17.397], [4.678, 3.841, 11.924], [0.268, 4.114, 15.719], [7.107, 4.838, 15.904], [7.418, 2.089, 18.359], [3.048, 9.638, 15.7], [4.432, 1.171, 19.41]]}, "structure_after_r2SCAN": {"cell_angstrom": [10.5, 10.5, 29.0], "elements": "O Si O O O O O O O O O O O Si Si Si O O Si Si O O O O Si Si O Si Si O Si O Si O O O O Si O Si Si O O O Si O O O O O Si O O O O O O O Si O Si O Si O O Si Si Si Si O O O Hf O O Hf Hf O O O O O O O O O O O O Hf O O O Hf O Hf O O O O O O Hf O Hf O O Hf Hf Hf O O Hf O O O Hf Hf O O O O Hf O Hf Hf O Hf O Hf O Hf O O Hf Hf O O O Hf O O O Hf O Nb O O Na O O O O Nb O Na O O O Nb O Nb Na Na", "tags": "01100111000100001100110111110001100100111000001010010110000111100011001111121122222111212221111211212221112211212222112211212122112221122211121211111111111111111111", "positions_angstrom": [[9.02, 7.674, 6.188], [10.073, 7.537, 11.374], [3.392, 7.908, 10.736], [6.569, 7.898, 8.798], [5.704, 0.952, 7.84], [5.122, 8.843, 12.507], [4.541, 6.279, 12.837], [2.235, 1.627, 10.098], [7.184, 9.766, 6.25], [5.627, 4.313, 5.622], [6.888, 3.154, 7.506], [0.923, 3.346, 11.762], [9.786, 10.264, 6.148], [10.114, 6.482, 6.526], [3.222, 9.884, 6.468], [6.782, 3.162, 5.878], [0.645, 10.006, 14.539], [9.696, 4.334, 14.292], [4.653, 4.762, 6.888], [9.652, 3.538, 6.162], [5.362, 5.903, 10.353], [10.457, 8.73, 12.38], [3.261, 10.345, 8.02], [5.731, 2.177, 9.873], [4.258, 5.378, 11.51], [2.078, 7.946, 9.78], [1.775, 9.538, 9.87], [0.958, 9.878, 12.962], [9.175, 4.836, 8.784], [6.327, 1.685, 5.388], [5.993, 0.391, 6.316], [7.011, 10.154, 10.189], [3.823, 9.209, 11.647], [0.166, 2.249, 6.021], [3.303, 5.57, 6.463], [2.522, 5.287, 11.128], [5.41, 5.811, 7.853], [2.508, 6.942, 6.88], [4.383, 10.416, 10.675], [6.018, 2.964, 12.538], [7.749, 8.841, 9.531], [2.224, 7.022, 8.473], [3.272, 8.268, 6.388], [9.987, 6.098, 8.118], [8.67, 9.215, 6.678], [1.891, 0.118, 5.847], [8.618, 7.954, 10.663], [4.352, 3.371, 7.724], [6.1, 1.351, 12.119], [10.084, 5.055, 5.716], [0.534, 0.724, 6.55], [10.211, 4.562, 10.023], [1.067, 7.062, 6.169], [2.549, 9.514, 12.66], [7.4, 3.662, 12.353], [8.748, 9.251, 8.3], [8.274, 3.358, 5.307], [9.363, 3.619, 7.746], [5.638, 2.512, 8.313], [2.999, 1.828, 12.597], [5.828, 0.711, 10.675], [8.026, 9.916, 16.08], [0.847, 4.899, 11.197], [4.597, 10.316, 5.748], [0.81, 0.624, 8.18], [6.348, 6.304, 9.053], [1.729, 1.932, 11.628], [6.484, 9.471, 16.368], [2.168, 0.381, 9.07], [7.698, 5.417, 9.048], [10.369, 6.028, 12.051], [0.672, 7.362, 10.237], [0.636, 6.96, 17.44], [7.69, 5.777, 18.455], [4.043, 7.335, 15.375], [2.264, 0.859, 23.05], [2.155, 9.632, 19.053], [1.999, 3.88, 17.606], [4.013, 7.258, 23.482], [4.013, 10.065, 23.423], [7.512, 10.067, 23.43], [7.515, 2.008, 23.481], [4.013, 4.815, 23.428], [7.527, 8.606, 19.858], [4.104, 4.264, 15.264], [0.395, 6.059, 19.3], [9.253, 4.862, 21.474], [3.267, 1.449, 15.533], [9.262, 7.583, 21.667], [9.262, 0.861, 23.053], [5.762, 10.11, 21.469], [6.621, 7.937, 17.076], [1.83, 3.674, 14.322], [5.763, 8.448, 18.985], [0.509, 8.958, 19.886], [2.264, 6.11, 23.055], [9.352, 3.015, 18.261], [2.605, 6.49, 18.144], [9.252, 10.111, 21.468], [7.516, 3.628, 19.829], [7.511, 4.818, 23.436], [5.762, 4.862, 21.473], [5.764, 0.86, 23.054], [9.747, 7.584, 15.673], [5.789, 4.823, 19.232], [3.942, 9.068, 19.686], [4.013, 2.006, 23.48], [0.514, 3.446, 21.955], [0.82, 2.232, 18.052], [2.213, 4.881, 19.367], [2.261, 4.857, 21.472], [9.419, 8.215, 17.921], [4.015, 8.696, 21.952], [2.264, 2.331, 21.663], [5.764, 7.583, 21.669], [2.261, 10.106, 21.467], [5.989, 3.641, 16.019], [9.278, 4.818, 19.231], [0.511, 10.065, 23.42], [0.514, 7.258, 23.48], [10.186, 0.333, 17.908], [7.733, 0.633, 19.122], [0.514, 8.695, 21.95], [5.532, 2.721, 14.118], [7.513, 3.451, 21.957], [9.173, 9.665, 19.317], [7.515, 7.259, 23.483], [4.014, 3.447, 21.954], [0.67, 3.498, 19.805], [9.985, 9.522, 16.194], [0.515, 2.006, 23.479], [9.262, 6.112, 23.058], [5.766, 2.333, 21.668], [9.797, 5.334, 17.074], [8.097, 6.571, 16.51], [5.764, 6.111, 23.058], [9.264, 2.335, 21.666], [0.512, 4.816, 23.426], [1.487, 5.942, 15.822], [3.456, 5.775, 16.403], [3.984, 3.91, 19.802], [2.263, 7.58, 21.665], [2.3, 1.013, 18.675], [7.513, 8.7, 21.954], [7.452, 2.152, 16.348], [3.42, 2.669, 14.29], [0.65, 0.798, 12.167], [5.869, 2.953, 18.062], [8.127, 5.485, 13.273], [0.285, 2.446, 16.153], [5.626, 10.102, 17.608], [5.147, 6.666, 19.299], [7.029, 7.156, 14.411], [5.348, 7.677, 14.022], [5.148, 5.131, 17.283], [9.28, 2.569, 12.873], [5.583, 9.402, 15.031], [1.489, 8.877, 17.218], [4.712, 3.846, 11.922], [0.42, 4.221, 15.525], [7.332, 4.945, 15.666], [7.65, 2.182, 18.177], [3.127, 9.678, 15.517], [4.555, 1.357, 19.03]]}, "run_times": ["melt and quench of 2 cells with the learned potential PET-MAD, 64 runs (164 atoms): 2,143 to 8,063 s each on 4 vCPUs (AMD EPYC, Intel Xeon).", "r²SCAN relaxation, 127 runs (164 atoms): 98 to 1,112 s each on 16 vCPUs (AMD EPYC, Intel Xeon).", "HSE06 single point, 3 runs (164 atoms): 463 to 929 s each on 16 vCPUs (AMD EPYC, Intel Xeon)."]}